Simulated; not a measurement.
{"formula": "AgInF4", "space_group": "C2/c", "property": "refractive index and optical absorption", "method": {"name": "r²SCAN by independent particles, moved to HSE06's gap, without excitons, local fields, phonons or spin–orbit coupling", "program": "dft", "known_error": "In our tests on 54 crystals with direct gaps over 1.2 eV, it missed the refractive index measured below the gap by 3% on average, while Abbe numbers were about a quarter too high, and absorption near the edge was often only half the measured."}, "notes": ["The onsets share the error of HSE06's gap. In our tests on 80 compounds of Cu or Ag, HSE06 missed the measured gap by 0.35 eV on average, and was usually too narrow.", "The remaining notes are on the crystal's structure and ground state.", "r²SCAN puts Cu's and Ag's filled d levels too high, so such a compound's gap is typically 1 to 2 eV too narrow, and can close."], "caution": "Some of these results are doubtful; see the notes after them.", "structure": {"cell": {"a": 7.589, "b": 11.03, "c": 5.381, "beta": 129.71}, "sites": [["Ag", "4e", 0, 0.1393, 0.25], ["In", "4e", 0, 0.6005, 0.25], ["F", "8f", 0.1826, 0.2811, 0.7076], ["F", "8f", 0.2015, 0.4648, 0.236]], "relaxed_in": "r²SCAN", "starting_structure": "a calculated one, made by putting other elements into a structure from the Materials Project or the Crystallography Open Database and relaxing it with the learned potential PET-OMat"}, "values": {"refractive_index_at_long_wavelengths": 1.59, "electronic_permittivity": 2.51, "refractive_index_at_589_nm": 1.6, "refractive_index_at_589_nm_by_polarisation": {"at 58° from a": 1.6, "along b": 1.6, "at 19° from c": 1.61}, "birefringence_at_long_wavelengths": 0.02, "birefringence_at_589_nm": 0.018, "abbe_number": 39, "onset_of_direct_absorption_at_1_per_μm_eV": 3.63, "onset_above_band_gap_eV": 0.66, "onset_of_direct_absorption_at_10_per_μm_eV": 6.57, "direct_absorption_at_589_nm_per_μm": 0, "efficiency_of_an_ideal_solar_cell_0.5_μm_thick_by_direct_absorption_percent": 1.3}, "ground_state": {"method": "r²SCAN", "program": "dft", "energy_above_hull_meV_per_atom": 45, "magnetic_order": "none"}, "notes_on_the_results": {"notes": ["Every transition is moved up by 1.51 eV, which makes the least direct gap 3.03 eV, as in HSE06. The band gap in HSE06 is 2.96 eV, and without phonons nothing is absorbed between the two.", "The transition across r²SCAN's least direct gap, at Γ, is forbidden or nearly so: its Kane energy 2|p|²/m is under 0.01 eV. No transition at that point up to 3.0 eV higher has a mean Kane energy of 1 eV.", "Direct absorption that is under 1 per μm, but can still matter in a thick piece, begins at the least direct gap of 3.03 eV.", "Some polarisation reaches 1 per μm at 3.42 eV, and at 3.78 eV all of them do, a spread of 0.37 eV. The first polarisation lies at 54° from c and the last along b, 90° apart.", "Sunlight (AM1.5G) offers 2.1 mA/cm² above the band gap of 2.96 eV, of which a film 500 nm thick on a mirror, with no reflection at its front, absorbs 0.6 by direct transitions. With only the radiative loss of a perfect absorber with that gap, a film's efficiency would be 1.3%.", "Spin–orbit coupling, which is left out, narrows the band gap by 0.08 eV, and may move the onsets by as much.", "The remaining notes are on the crystal's structure and ground state.", "Another structure of this formula, one from OQMD in space group P2_1/c, lies 26 meV per atom below the crystal."]}, "run_times": {"this_property": ["HSE06 single point with band energies (12 atoms, 90 k-points, bands at 7 k-points): 24 s on 16 vCPUs (AMD EPYC).", "r²SCAN single point with independent-particle optics (12 atoms, 96 k-points, 48-point k-mesh for the optics, 98 bands, k·p interpolation between the k-points): 47 s on 4 vCPUs (AMD EPYC).", "r²SCAN single point with independent-particle optics (12 atoms, 96 k-points, 1 k-point for the optics, 18 empty bands): 15 s on 4 vCPUs (AMD EPYC).", "Together these used 11 vCPU-minutes."]}}